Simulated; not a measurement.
{"formula": "KHF2", "space_group": "I4/mcm", "property": "phonon spectrum", "method": {"name": "harmonic phonons by finite displacements in r²SCAN", "program": "The DFT code for the forces and phonopy 4.13 for the interpolation, with our own scripts for the force constants and sums", "known_error": "In our tests of r²SCAN on insulators without moments, the highest optical frequency at Γ, without any longitudinal shift, was typically 1.3% from the measured one (91 crystals) and the entropy at 298 K 1.2% (62), with nine in ten within about 6 and 4%, but one soft polar mode was 30% too low."}, "notes": ["The force constants are from frozen waves at 13 distinct wavevectors, on a superlattice that is at least 20 Å across.", "The LO–TO splitting is from Born charges and ε∞ found by perturbation theory with r²SCAN.", "The optical frequencies at Γ are without the shift of the longitudinal modes.", "The sums over the modes are given whether or not the crystal survives to each temperature, and leave out anharmonicity and thermal expansion.", "An instability between the calculated wavevectors could be missed, as could a weak one to a uniform strain.", "The Debye temperature is that of a Debye spectrum with the same mean frequency, and can lie far from the usual one, which rests on the sound waves.", "The dispersion's lines are in the reciprocal axes of the conventional cell, and run from Γ up to the wave that doubles the primitive cell. A point with * is interpolated, which is least sure for the lowest branches, and can make a real mode imaginary. At ζ = 0 the longitudinal modes have their shift for that direction.", "Wavevectors q are in the reciprocal axes of the conventional cell.", "The remaining notes are on the crystal's structure and ground state.", "The gap of a halide in r²SCAN is typically 25 to 35% too narrow, by our tests."], "values": {"has_imaginary_modes": false, "highest_frequency_cm-1": 1701, "optical_frequencies_at_gamma_cm-1": [100, 100, 120, 137, 137, 149, 154, 154, 155, 164, 188, 188, 209, 640, 649, 1213, 1213, 1236, 1287, 1369, 1369], "highest_longitudinal_frequency_at_gamma_cm-1": 1701, "frequencies_at_zone_boundary_cm-1": {"q = (1/2, 1/2, 0)": [70, 74, 90, 100, 110, 115, 118, 135, 151, 153, 162, 175, 181, 187, 190, 197, 644, 648, 1216, 1222, 1240, 1283, 1367, 1601], "q = (1/2, 0, 1/2)": [86, 86, 90, 90, 123, 123, 136, 136, 141, 141, 169, 169, 174, 174, 200, 200, 644, 644, 1242, 1242, 1264, 1264, 1455, 1455], "q = (0, 0, 1)": [92, 92, 105, 105, 112, 115, 115, 121, 131, 131, 152, 174, 184, 184, 204, 226, 638, 651, 1204, 1204, 1244, 1283, 1442, 1442]}, "dispersion_cm-1": {"(ζ, 0, 0)": {"ζ = 0": [0, 0, 0, 100, 100, 120, 137, 149, 155, 155, 155, 164, 164, 188, 209, 235, 640, 649, 1213, 1236, 1255, 1287, 1369, 1701], "ζ = 1/4*": [33, 44, 69, 98, 102, 122, 139, 148, 151, 154, 155, 159, 161, 183, 207, 229, 642, 647, 1228, 1237, 1251, 1286, 1370, 1664], "ζ = 1/2": [63, 79, 98, 101, 117, 129, 134, 140, 140, 153, 156, 160, 160, 174, 200, 218, 643, 645, 1239, 1240, 1241, 1284, 1387, 1572], "ζ = 3/4*": [85, 95, 100, 103, 117, 118, 124, 127, 131, 141, 161, 169, 174, 175, 199, 220, 640, 649, 1218, 1221, 1243, 1283, 1425, 1480], "ζ = 1": [92, 92, 105, 105, 112, 115, 115, 121, 131, 131, 152, 174, 184, 184, 204, 226, 638, 651, 1204, 1204, 1244, 1283, 1442, 1442]}, "(ζ, ζ, 0)": {"ζ = 0": [0, 0, 0, 100, 100, 120, 137, 149, 155, 155, 155, 164, 164, 188, 209, 235, 640, 649, 1213, 1236, 1255, 1287, 1369, 1701], "ζ = 1/8*": [24, 24, 54, 98, 102, 121, 133, 147, 153, 155, 158, 160, 163, 188, 208, 232, 641, 649, 1215, 1237, 1252, 1287, 1369, 1686], "ζ = 1/4": [45, 48, 94, 102, 106, 121, 125, 143, 147, 150, 155, 160, 164, 188, 206, 224, 643, 647, 1218, 1238, 1242, 1285, 1368, 1651], "ζ = 3/8*": [62, 67, 91, 103, 115, 120, 120, 138, 151, 152, 152, 161, 171, 189, 201, 209, 645, 646, 1221, 1226, 1239, 1284, 1367, 1615], "ζ = 1/2": [70, 74, 90, 100, 110, 115, 118, 135, 151, 153, 162, 175, 181, 187, 190, 197, 644, 648, 1216, 1222, 1240, 1283, 1367, 1601]}, "(0, 0, ζ)": {"ζ = 0": [0, 0, 0, 100, 100, 120, 137, 137, 149, 155, 155, 155, 188, 188, 209, 251, 640, 649, 1213, 1213, 1263, 1287, 1369, 1369], "ζ = 1/4*": [27, 27, 55, 100, 100, 120, 136, 136, 150, 151, 151, 155, 187, 187, 208, 247, 640, 649, 1213, 1213, 1267, 1282, 1380, 1380], "ζ = 1/2": [54, 54, 102, 102, 106, 121, 132, 132, 142, 142, 142, 154, 186, 186, 211, 237, 639, 650, 1208, 1208, 1267, 1273, 1405, 1405], "ζ = 3/4*": [79, 79, 106, 106, 121, 122, 122, 123, 133, 133, 150, 152, 185, 185, 220, 221, 638, 651, 1204, 1204, 1251, 1280, 1431, 1431], "ζ = 1": [92, 92, 105, 105, 112, 115, 115, 121, 131, 131, 152, 174, 184, 184, 204, 226, 638, 651, 1204, 1204, 1244, 1283, 1442, 1442]}}, "density_of_states": {"bin_width_cm-1": 100, "percent_of_modes": [14, 47, 5, 0, 0, 0, 8, 0, 0, 0, 0, 0, 17, 2, 4, 2, 0]}, "mean_frequency_cm-1": 476, "mean_frequency_by_element_cm-1": {"K": 130, "H": 1288, "F": 243}, "debye_temperature_of_the_mean_frequency_K": 913, "widest_gap_cm-1": 553, "branch_groups": [{"branches": 16, "range_cm-1": [0, 251], "kinetic_energy_percent": {"F": 62, "K": 37}}, {"branches": 2, "range_cm-1": [638, 651], "kinetic_energy_percent": {"F": 100}}, {"branches": 4, "range_cm-1": [1204, 1287], "kinetic_energy_percent": {"H": 97}}, {"branches": 2, "range_cm-1": [1367, 1701], "kinetic_energy_percent": {"H": 97}}], "zero_point_energy_meV_per_atom": 88.5, "vibrational_free_energy_meV_per_atom": {"50 K": 88, "100 K": 85, "200 K": 71, "298 K": 49, "600 K": -53, "1000 K": -237}, "vibrational_entropy_J_per_K_mol_atoms": {"50 K": 2.5, "100 K": 8.7, "200 K": 18.4, "298 K": 25.0, "600 K": 38.5, "1000 K": 49.8}, "isochoric_heat_capacity_J_per_K_mol_atoms": {"50 K": 5.7, "100 K": 12.0, "200 K": 15.7, "298 K": 17.4, "600 K": 21.1, "1000 K": 23.2}, "isochoric_specific_heat_at_298_K_J_per_g_K": 0.892, "mean_on_site_force_constant_N_per_m": {"K": 46, "H": 101, "F": 123}, "rms_displacement_along_one_axis_at_298_K_Å": {"K": 0.136, "H": 0.167, "F": 0.151}, "rms_displacement_along_one_axis_at_0_K_Å": {"K": 0.062, "H": 0.126, "F": 0.076}, "rms_displacement_by_axis_at_298_K_Å": {"K": {"c": 0.128, "perpendicular to c": 0.14}, "H": {"c": 0.175, "perpendicular to c": 0.163}, "F": {"c": 0.176, "perpendicular to c": 0.137}}}, "measured": ["The measured heat capacity is 19.24 J/(K·mol of atoms), at 298 K (assessed by Wagman et al., NBS Technical Note 270-8, 1981).", "The measured standard entropy is 26.07 J/(K·mol of atoms), at 298 K (assessed by Wagman et al., NBS Technical Note 270-8, 1981).", "The measured highest infrared-active phonon that isn't an LO mode is 1450 cm⁻¹, between 90 and 293 K, by infrared spectroscopy, on a single crystal (Coté and Thompson, 1951).", "A measured heat capacity is at constant pressure, and so tends to lie above one at constant volume. It also includes any share of the spins and of the conduction electrons.", "A measured entropy includes any share of the spins and of the conduction electrons, and what expansion adds, which a value at a fixed volume leaves out.", "A measured frequency includes anharmonicity, which a harmonic one leaves out, and a mode that the measurement doesn't see can lie higher.", "Measured: heat capacity 76.82 J/(mol K) (tetragonal, 298 K).", "Measured: heat capacity 76.94 J/(mol K).", "Measured: standard entropy 104 J/(mol K) (298 K).", "Measured: standard entropy 104.3 J/(mol K) (298 K).", "Measured: standard entropy 104.3 J/(mol K) (298.15 K, evaluated compilation)."], "structure": {"cell": {"a": 5.615, "c": 6.731}, "sites": [["K", "4a", 0, 0, 0.25], ["H", "4d", 0, 0.5, 0], ["F", "8h", 0.1434, 0.6434, 0]], "relaxed_in": "r²SCAN", "starting_structure": "a measured one from the Crystallography Open Database"}, "ground_state": {"method": "r²SCAN", "program": "dft", "energy_above_hull_meV_per_atom": 0, "magnetic_order": "none"}, "notes_on_the_results": {"notes": ["The zone's boundary is listed only where a wave doubles the cell. The softest mode there has 55% of its kinetic energy on K and 45% on F, and moves the atoms mostly along c. F moves furthest."]}, "run_times": {"this_property": ["r²SCAN single point, 21 runs: from 7 s (8 atoms, 128 k-points) to 20 s (16 atoms, 64 k-points) on 4 vCPUs (AMD EPYC), summing to 5.2 min.", "r²SCAN single point, 49 runs (32 atoms, 32 k-points): 7 to 22 s each on 16 vCPUs, summing to 10 min.", "r²SCAN DFPT permittivity and Born charges with their ground state (8 atoms, 5×5×5 k-mesh, further k-points of its own for the field's response): 7 s on 4 vCPUs (AMD EPYC).", "phonopy, phonon spectrum and thermal properties from given force constants (8 atoms): 3 s on 4 vCPUs (AMD EPYC).", "phonopy, phonon density of states from given force constants (8 atoms): 3 s on 4 vCPUs (AMD EPYC).", "phonopy, phonon dispersion from given force constants (8 atoms): 2 s on 4 vCPUs (AMD EPYC).", "Together these used 3.1 vCPU-hours."]}}